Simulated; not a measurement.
{"formula": "Ti3NiGa2", "space_group": "P4/mmm", "property": "electric field gradients and quadrupole couplings", "method": {"name": "r²SCAN", "program": "our DFT code", "known_error": "In our tests on 74 crystals, none a known magnet or with a U, 83 quadrupole couplings lay typically 10% from the measured ones, but small ones can be far off, and in four salts with nearly degenerate d orbitals Fe's Mössbauer splittings were mostly 1.6 to 3 times too large."}, "notes": ["The gradients are for atoms at rest. Vzz is the tensor's principal value of largest size. A coupling is the size of eQVzz/h, for the isotope's tabulated quadrupole moment Q (Stone, IAEA, INDC(NDS)-0833, 2021). A site's number counts its element's sites in the structure's order.", "The gradient at Ni is less sure than the known error says. In our repeats of gradients over 0.3 × 10²¹ V/m² that passed our other checks, our DFT code's and VASP's sizes differed by over a quarter at 17 of 48 sites of Ni and 12 of 44 of Ir, against 4% of all others.", "The gradients are those of the magnetic state, whose order, uneven filling of the orbitals or slight distortion can give a site a gradient or an asymmetry that the structure's symmetry forbids. Where it makes a site's atoms differ, the largest is given. An NQR line leaves out the hyperfine field of that order, which would split it."], "caution": "Some of these results are doubtful; see the notes after them.", "values": {"sites": {"Ti1": {"Vzz_1e21_V_per_m2": 2.94, "asymmetry": 0.0, "isotope": "49Ti", "quadrupole_coupling_size_MHz": 17.6, "highest_NQR_line_MHz": 3.77}, "Ti2": {"Vzz_1e21_V_per_m2": 0.99, "asymmetry": 0.0, "isotope": "49Ti", "quadrupole_coupling_size_MHz": 5.93, "highest_NQR_line_MHz": 1.27}, "Ni": {"Vzz_1e21_V_per_m2": -5.47, "asymmetry": 0.0, "isotope": "61Ni", "quadrupole_coupling_size_MHz": 21.4, "highest_NQR_line_MHz": 10.7}, "Ga": {"Vzz_1e21_V_per_m2": -8.42, "asymmetry": 0.0, "Vzz_axis": "along c", "isotope": "69Ga", "quadrupole_coupling_size_MHz": 34.8, "highest_NQR_line_MHz": 17.4}}}, "structure": {"cell": {"a": 2.775, "c": 11.493}, "sites": [["Ti", "1a", 0, 0, 0], ["Ti", "2g", 0, 0, 0.3492], ["Ni", "1d", 0.5, 0.5, 0.5], ["Ga", "2h", 0.5, 0.5, 0.1734]], "relaxed_in": "r²SCAN", "starting_structure": "a calculated one from the Alexandria database"}, "ground_state": {"method": "r²SCAN", "program": "our DFT code", "energy_above_hull_meV_per_atom": 72, "magnetic_order": "antiferromagnetic", "kind_of_order_is_decided_in_this_method": false}, "notes_on_the_results": {"notes": ["By Löwdin's projections, Ga's p orbital along the axis of Vzz holds 1.03 electrons, and the two across it 0.77 each on average. These counts move charge from anions to cations, so they compare only between sites with like neighbours, and to about 0.03 electron. In our tests such counts followed large changes of a gradient, but not always those of about 10%.", "At Ti1, Ti2 and Ni, a coarser mesh of k-points may change the gradient by up to a quarter, or by 0.04 × 10²¹ V/m² where it is small.", "The remaining notes are on the crystal's structure and ground state.", "The magnetic order is undecided, since the lowest states are too close to rank with confidence. DFT often gives a metal weak moments that the real one lacks, so this one's may not be real."]}, "run_times": {"this_property": ["Our DFT code, r²SCAN single point with electric field gradients, 2 runs (12 atoms, spin-polarised): 31 s (676 k-points) and 33 s (1,024 k-points) on 16 vCPUs (AMD EPYC).", "Our DFT code, r²SCAN single point (12 atoms, 648 k-points, spin-polarised): 40 s on 16 vCPUs (AMD EPYC).", "Together these used 28 vCPU-minutes."]}}